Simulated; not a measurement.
{"formula": "NbNi2Ir", "space_group": "Cmcm", "property": "Mössbauer parameters", "of": {"nucleus": "193Ir"}, "method": {"name": "r²SCAN", "program": "dft", "known_error": "These runs use's own PAW data, which differ from the ground state's."}, "notes": ["Spin–orbit coupling is left out, which can move the gradients at and beside Ir. In our tests it moved some heavy elements' by next to nothing, and Bi's in Bi₂Se₃ by over half."], "values": {"sites": {"Ir": {"isomer_shift_mm_per_s": 1.26, "quadrupole_splitting_mm_per_s": 2.11, "Vzz_1e21_V_per_m2": 12.7, "asymmetry": 0.71, "Vzz_axis": "along a (towards a neighbouring Nb)"}}}, "structure": {"cell": {"a": 5.306, "b": 9.175, "c": 4.287}, "sites": [["Nb", "4c", 0, 0.1677, 0.25], ["Ni", "8g", 0.2491, 0.4222, 0.25], ["Ir", "4c", 0, 0.661, 0.25]], "relaxed_in": "r²SCAN", "starting_structure": "a calculated one from the Open Quantum Materials Database"}, "ground_state": {"method": "r²SCAN", "program": "dft", "energy_above_hull_meV_per_atom": 0, "magnetic_order": "none"}, "notes_on_the_results": {"notes": ["The parameters are for atoms at rest. Velocities are for the γ ray of 73 keV. The splitting has the sign of eQVzz, for the ground level's tabulated quadrupole moment Q of +751 mb (Stone, IAEA, INDC(NDS)-0833, 2021).", "By Löwdin's projections in the DFT code, Ir's d orbitals hold 8.02 electrons, and dxy + dx²−y² − (dxz + dyz)/2 − dz² is +0.01, with z along the axis of Vzz. These counts move charge from anions to cations, so they compare only between sites with like neighbours, and to about 0.03 electron. A positive imbalance makes Vzz more positive, but uneven p orbitals, which aren't counted, often outweigh it.", "The isomer shift is against Ir metal, from the density at the nucleus by a straight line that is fitted to the measured shifts of 7 sites. So few sites make the known error itself unsure, and five of them are complex ions, which we calculated in salts of our own choice."]}, "run_times": {"this_property": ["r²SCAN single point with electric field gradients (8 atoms, 4,096 k-points): 2.9 min on 4 vCPUs (Intel Xeon).", "r²SCAN single point with electric field gradients on a coarser k-mesh as a check (8 atoms, 1,872 k-points): 96 s on 4 vCPUs (Intel Xeon).", "r²SCAN single point (8 atoms, 864 k-points): 33 s on 4 vCPUs (AMD EPYC).", "Together these used 20 vCPU-minutes."]}}